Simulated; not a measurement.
{"formula": "CrNi3Rh2", "space_group": "C2/m", "property": "Bader charges", "method": {"name": "r²SCAN, with Bader's analysis of the density", "program": "our DFT code", "known_error": "In our tests on over 100 crystals, our DFT code's and VASP's mean charges of an element differed by 0.01 e in the median, and by about 0.3 e at most, in perchlorates, where our DFT code's match a calculation with all the electrons."}, "notes": ["Sites are numbered by element in the order of the structure's list, and are given only where an element's atoms differ by 0.05 e or more.", "A Bader charge is not an oxidation state: in a salt it's usually smaller, and in an alloy it also counts how the atoms share the space.", "Our own script averages the atoms' charges, and gives any maximum of the density on a bond between two like atoms of a non-metal or metalloid to those atoms.", "Electrons between the atoms, as in an electride, count as an atom's unless the density has a maximum there.", "The remaining notes are on the crystal's structure and ground state.", "r²SCAN puts the magnetic metals Cr, Fe and Co too low in energy beside many of their compounds, so one that has been made can seem unstable, most of all where that element is among its competing phases.", "r²SCAN can give a metal moments that are too large, or that the real one lacks, and can choose the wrong order."], "caution": "The crystal's structure or ground state is in some doubt; see the notes after the results.", "values": {"mean_charges_e": {"Cr": 0.83, "Ni": -0.02, "Rh": -0.39}, "charges_of_unlike_sites_e": {"Ni1": -0.09, "Ni2": -0.02, "Ni3": 0.05}, "mean_basin_volumes_Å3": {"Cr": 9.9, "Ni": 11.1, "Rh": 14.8}}, "structure": {"cell": {"a": 9.392, "b": 2.642, "c": 12.193, "beta": 105.41}, "sites": [["Cr", "4i", 0.1424, 0, 0.2655], ["Ni", "4i", 0.1435, 0, 0.7657], ["Ni", "4i", 0.196, 0, 0.5662], ["Ni", "4i", 0.1995, 0, 0.071], ["Rh", "4i", 0.4776, 0, 0.6026], ["Rh", "4i", 0.4759, 0, 0.1]], "relaxed_in": "r²SCAN", "starting_structure": "a calculated one from the Alexandria database"}, "ground_state": {"method": "r²SCAN", "program": "our DFT code", "energy_above_hull_meV_per_atom": 106, "magnetic_order": "ferrimagnetic"}, "notes_on_the_results": {"notes": ["The remaining notes are on the crystal's structure and ground state.", "In its magnetic order, a distortion shifts atoms by up to 0.03 Å, which is averaged out in the structure that is given."]}, "run_times": {"this_property": ["Our DFT code, r²SCAN single point with Bader charges (24 atoms, 320 k-points, spin-polarised): 25 min on 16 vCPUs (Intel Xeon)."]}}